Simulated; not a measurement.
{"formula": "K3CeU3Se8", "space_group": "R-3m", "property": "Bader charges", "method": {"name": "r²SCAN+rVV10, with Bader's analysis of the density", "program": "our DFT code", "known_error": "In our tests on over 100 crystals, our DFT code's and VASP's mean charges of an element differed by 0.01 e in the median, and by about 0.3 e at most, in perchlorates, where our DFT code's match a calculation with all the electrons."}, "notes": ["A Bader charge is not an oxidation state: in a salt it's usually smaller, and in an alloy it also counts how the atoms share the space.", "Our own script averages the atoms' charges, and gives any maximum of the density on a bond between two like atoms of a non-metal or metalloid to those atoms.", "Electrons between the atoms, as in an electride, count as an atom's unless the density has a maximum there.", "The values leave out spin–orbit coupling.", "The remaining notes are on the crystal's structure and ground state.", "r²SCAN leaves the 4f electron of trivalent Ce at the Fermi level, which can make an insulator a metal. A partly filled 4f shell has several states in r²SCAN, and a calculation can end in one that is up to 0.1 eV per atom above the lowest.", "A partly filled 5f shell has several states in r²SCAN, and a calculation can end in one that is up to 0.1 eV per atom above the lowest, with another gap and another ranking of the magnetic orders.", "The ground state's moments on uranium are the spins alone, without the orbital moments that spin–orbit coupling brings. The real moments on uranium, and their order, may be quite different, or they may vanish.", "r²SCAN puts the filled 5f levels of uranium too high and the empty ones too low, which can close a gap, and then makes its magnetic order unreliable.", "r²SCAN+rVV10 can give a metal moments that are too large, or that the real one lacks, and can choose the wrong order."], "caution": "The crystal's structure or ground state is in some doubt; see the notes after the results.", "values": {"mean_charges_e": {"K": 0.81, "Ce": 1.78, "U": 1.9, "Se": -1.24}, "mean_basin_volumes_Å3": {"K": 22.1, "Ce": 21.2, "U": 22.2, "Se": 39.7}}, "structure": {"cell": {"a": 8.533, "c": 22.748}, "sites": [["K", "9d", 0.5, 0, 0.5], ["Ce", "3a", 0, 0, 0], ["U", "9e", 0.5, 0, 0], ["Se", "6c", 0, 0, 0.2632], ["Se", "18h", 0.1631, 0.8369, 0.5969]], "relaxed_in": "r²SCAN+rVV10", "starting_structure": "a calculated one from the Alexandria database"}, "ground_state": {"method": "r²SCAN+rVV10", "program": "our DFT code", "energy_above_hull_meV_per_atom": 17, "magnetic_order": "ferromagnetic", "kind_of_order_is_decided_in_this_method": false}, "notes_on_the_results": {"notes": ["The remaining notes are on the crystal's structure and ground state.", "The magnetic order is undecided, since the lowest states are too close to rank with confidence.", "A distortion to a lower symmetry strains the crystal by up to 0.2%, which is averaged out in the structure that is given."]}, "run_times": {"this_property": ["Our DFT code, r²SCAN+rVV10 single point with Bader charges (15 atoms, 192 k-points, spin-polarised): 17 min on 32 vCPUs (Intel Xeon)."]}}